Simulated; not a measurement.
{"series": "Responses to fields and strains: HfO2 with 2 Ba on cation sites and 2 anion vacancies, in a cell of 32 formula units, as a (001) film", "what_changes": "the strain", "about": "These values are gathered from the members' own records, and the series may have further members that aren't given here. A pair of members is compared in the methods that have both. The methods disagree on it if two put it in opposite orders, each by more than any stated margin, and it's otherwise too close to tell if one is within that margin. Signs are counted likewise. A percentage is null where the mean size is within the margin. Agreement between methods doesn't show that they're right.", "quantities": [{"quantity": "the polar phase's static permittivity normal to the film", "methods_and_checks": ["DFT, for one domain at 0 K, from structures that the learned potential PET-MAD proposed. Each functional has its own relaxations. Against measurements, the static permittivity of stress-free cells in r²SCAN+rVV10 had errors of −31 to +145% (8 values) in HfO2 and its alloys and −11 to +27% (6 values) in ZrO2 and its alloys."], "members": [{"member": "-2%", "r²SCAN+rVV10": 22.7, "r²SCAN": 23.1, "PBEsol": 23.6, "LDA": 22.5}, {"member": "0%", "r²SCAN+rVV10": 23.2, "r²SCAN": 24.1, "PBEsol": 24.3, "LDA": 22.9}, {"member": "2%", "r²SCAN+rVV10": 25.5, "r²SCAN": 27.5, "PBEsol": 27.1, "LDA": 24.6}], "agreement": {"margin": 0.2, "all methods": {"on_each_member's_sign": {"agree": 3, "disagree": 0}, "on_each_pair's_order": {"agree": 3, "disagree": 0}}, "r²SCAN against r²SCAN+rVV10": {"on_each_member's_sign": {"agree": 3, "disagree": 0}, "on_each_pair's_order": {"agree": 3, "disagree": 0}, "mean_difference": 1.1, "mean_absolute_difference_as_percent_of_the_mean_size": 4.6, "mean_absolute_difference_in_changes_between_members_as_percent_of_their_mean_size": 57.1}, "PBEsol against r²SCAN+rVV10": {"on_each_member's_sign": {"agree": 3, "disagree": 0}, "on_each_pair's_order": {"agree": 3, "disagree": 0}, "mean_difference": 1.2, "mean_absolute_difference_as_percent_of_the_mean_size": 5.0, "mean_absolute_difference_in_changes_between_members_as_percent_of_their_mean_size": 25.0}, "LDA against r²SCAN+rVV10": {"on_each_member's_sign": {"agree": 3, "disagree": 0}, "on_each_pair's_order": {"agree": 3, "disagree": 0}, "mean_difference": -0.467, "mean_absolute_difference_as_percent_of_the_mean_size": 2.0, "mean_absolute_difference_in_changes_between_members_as_percent_of_their_mean_size": 25.0}}}, {"quantity": "the polar phase's e33, in C/m²", "methods_and_checks": ["DFT, for one domain at 0 K, from structures that the learned potential PET-MAD proposed. Each functional has its own relaxations. Signs are for an axis along the polarisation, as counted from the fluorite structure. This quantity wasn't checked against measurements in HfO2 or ZrO2."], "members": [{"member": "-2%", "r²SCAN": -0.77, "PBEsol": -0.93, "LDA": -1.17}, {"member": "0%", "r²SCAN": -1.36, "PBEsol": -1.43, "LDA": -1.61}, {"member": "2%", "r²SCAN": -2.21, "PBEsol": -2.14, "LDA": -2.1}]}, {"quantity": "the polar phase's d33 with its plane clamped, in pm/V", "methods_and_checks": ["DFT, for one domain at 0 K, from structures that the learned potential PET-MAD proposed. Each functional has its own relaxations. Signs are for an axis along the polarisation, as counted from the fluorite structure. This quantity wasn't checked against measurements in HfO2 or ZrO2."], "members": [{"member": "-2%", "r²SCAN": -2.1, "PBEsol": -2.64, "LDA": -3.2}, {"member": "0%", "r²SCAN": -3.94, "PBEsol": -4.34, "LDA": -4.7}, {"member": "2%", "r²SCAN": -7.42, "PBEsol": -7.43, "LDA": -6.7}]}, {"quantity": "the monoclinic phase's static permittivity normal to the film, with its long axis (when stress-free) along the film's normal and its twofold axis in the film's plane", "methods_and_checks": ["DFT, for one domain at 0 K, from structures that the learned potential PET-MAD proposed. Each functional has its own relaxations. Against measurements, the static permittivity of stress-free cells in r²SCAN+rVV10 had errors of −31 to +145% (8 values) in HfO2 and its alloys and −11 to +27% (6 values) in ZrO2 and its alloys."], "members": [{"member": "-2%", "note": "In every method the monoclinic cell lies 34 to 36% of the way from the pure phase to the tetragonal phase, so its permittivity can be far from an undistorted one's.", "r²SCAN+rVV10": 17.8, "r²SCAN": 19.8, "PBEsol": 18.0, "LDA": 16.9}, {"member": "0%", "r²SCAN+rVV10": 15.7, "r²SCAN": 16.2, "PBEsol": 16.5, "LDA": 15.6}], "agreement": {"margin": 0.2, "all methods": {"on_each_member's_sign": {"agree": 2, "disagree": 0}, "on_each_pair's_order": {"agree": 1, "disagree": 0}}, "r²SCAN against r²SCAN+rVV10": {"on_each_member's_sign": {"agree": 2, "disagree": 0}, "on_each_pair's_order": {"agree": 1, "disagree": 0}, "mean_difference": 1.25, "mean_absolute_difference_as_percent_of_the_mean_size": 7.5, "mean_absolute_difference_in_changes_between_members_as_percent_of_their_mean_size": 71.4}, "PBEsol against r²SCAN+rVV10": {"on_each_member's_sign": {"agree": 2, "disagree": 0}, "on_each_pair's_order": {"agree": 1, "disagree": 0}, "mean_difference": 0.5, "mean_absolute_difference_as_percent_of_the_mean_size": 3.0, "mean_absolute_difference_in_changes_between_members_as_percent_of_their_mean_size": 28.6}, "LDA against r²SCAN+rVV10": {"on_each_member's_sign": {"agree": 2, "disagree": 0}, "on_each_pair's_order": {"agree": 1, "disagree": 0}, "mean_difference": -0.5, "mean_absolute_difference_as_percent_of_the_mean_size": 3.0, "mean_absolute_difference_in_changes_between_members_as_percent_of_their_mean_size": 38.1}}}, {"quantity": "the tetragonal phase's static permittivity normal to the film, with its fourfold axis in the film's plane", "methods_and_checks": ["DFT, for one domain at 0 K, from structures that the learned potential PET-MAD proposed. Each functional has its own relaxations. Against measurements, the static permittivity of stress-free cells in r²SCAN+rVV10 had errors of −31 to +145% (8 values) in HfO2 and its alloys and −11 to +27% (6 values) in ZrO2 and its alloys."], "members": [{"member": "0%", "note": "In every method the tetragonal cell has distorted with the cell's own period, and only 31 to 36% of the Hf and Zr that could have eight bonds keep them. That can halve its permittivity.", "r²SCAN+rVV10": 28.9, "r²SCAN": 30.4, "PBEsol": 30.6, "LDA": 28.8}, {"member": "2%", "note": "In every method the tetragonal cell has distorted with the cell's own period, and only 13 to 27% of the Hf and Zr that could have eight bonds keep them. That can halve its permittivity.", "r²SCAN+rVV10": 31.9, "r²SCAN": 33.8, "PBEsol": 34.4, "LDA": 31.3}], "agreement": {"margin": 0.3, "all methods": {"on_each_member's_sign": {"agree": 2, "disagree": 0}, "on_each_pair's_order": {"agree": 1, "disagree": 0}}, "r²SCAN against r²SCAN+rVV10": {"on_each_member's_sign": {"agree": 2, "disagree": 0}, "on_each_pair's_order": {"agree": 1, "disagree": 0}, "mean_difference": 1.7, "mean_absolute_difference_as_percent_of_the_mean_size": 5.6, "mean_absolute_difference_in_changes_between_members_as_percent_of_their_mean_size": 13.3}, "PBEsol against r²SCAN+rVV10": {"on_each_member's_sign": {"agree": 2, "disagree": 0}, "on_each_pair's_order": {"agree": 1, "disagree": 0}, "mean_difference": 2.1, "mean_absolute_difference_as_percent_of_the_mean_size": 6.9, "mean_absolute_difference_in_changes_between_members_as_percent_of_their_mean_size": 26.7}, "LDA against r²SCAN+rVV10": {"on_each_member's_sign": {"agree": 2, "disagree": 0}, "on_each_pair's_order": {"agree": 1, "disagree": 0}, "mean_difference": -0.35, "mean_absolute_difference_as_percent_of_the_mean_size": 1.2, "mean_absolute_difference_in_changes_between_members_as_percent_of_their_mean_size": 16.7}}}]}